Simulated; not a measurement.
{"formula": "SnP2S6", "space_group": "R3", "property": "relaxed structure and ground state", "method": {"name": "B3LYP", "program": "dft", "in_general": "The crystal is relaxed with density functional theory in a plane-wave PAW code, using B3LYP, a hybrid functional that was fitted to molecules, with a fifth of exact exchange, with spin. DFT starts from a learned potential's guess (PET-MAD or PET-OMat) where that lies near the starting structure, and from the starting structure too where the guess goes far. A few collinear magnetic orders are tried wherever a moment survives, and the relaxation keeps the starting symmetry unless such an order lowers it. All this is at 0 K, for perfectly ordered crystals, without zero-point energy, spin–orbit coupling, a Hubbard U or long-range dispersion forces. Here r²SCAN relaxes each crystal first and searches its magnetic orders. B3LYP then relaxes it again on a coarser k-mesh, and its energy is corrected to the usual mesh by the change that r²SCAN shows between the two. In HSE06, where we tested it, that leaves an error of about 2 meV per atom in an insulator, and up to 20 in a metal. Where both functionals give a crystal no moments and a gap of over 0.15 eV, and r²SCAN shows that the coarser mesh displaces its structure, that is corrected in the same way."}, "caution": "Some of these results are doubtful; see the notes after them.", "structure": {"cell": {"a": 6.207, "c": 32.987}, "sites": [["Sn", "3a", 0, 0, 0], ["P", "3a", 0, 0, 0.2994], ["P", "3a", 0, 0, 0.3673], ["S", "9b", 0.0307, 0.3389, 0.0512], ["S", "9b", 0.0307, 0.6918, 0.9488]], "relaxed_in": "B3LYP", "starting_structure": "a calculated one from the Materials Project", "before_relaxation": {"space_group": "R3", "cell": {"a": 6.059, "c": 20.255}, "sites": [["Sn", "3a", 0, 0, 0], ["P", "3a", 0, 0, 0.2782], ["P", "3a", 0, 0, 0.3877], ["S", "9b", 0.0183, 0.3397, 0.0816], ["S", "9b", 0.0191, 0.6808, 0.9179]]}}, "values": {"volume_Å3_per_atom": 40.77, "density_g_per_cm3": 1.69, "formation_energy_eV_per_atom": -0.28, "band_gap_eV": 2.48, "least_direct_gap_eV": 2.68, "magnetic_order": "none"}, "notes_on_the_results": {"notes": ["Relaxed SnP₂S₆: space group R3, 9 atoms in the primitive cell, 40.77 Å³ per atom, 1.69 g/cm³", "Neighbours: Sn has 6 S at 2.63 Å [SnS₆ octahedron, angles 83 to 102°]. P1 has 3 S at 2.04 Å and 1 P at 2.24 Å. P2 has 3 S at 2.04 Å and 1 P at 2.24 Å. S1 has 1 P at 2.04 Å and 1 Sn at 2.63 Å (P–S–Sn 106°). S2 has 1 P at 2.04 Å and 1 Sn at 2.63 Å (P–S–Sn 106°).", "The strongest bonds, judged by their lengths, form layers, and the shortest contact between those is S–S at 7.87 Å.", "Formation energy: −0.280 eV per atom, from grey Sn (space group Fd-3m), black P (space group Cmce; measured enthalpies usually start from red P or else from white P, which lies higher) and orthorhombic S₈ (space group Fddd).", "Magnetism: no moments.", "r²SCAN had relaxed the crystal to 23.98 Å³ per atom.", "Band gap (B3LYP): 2.48 eV, indirect, from a point near k = (0.33, 0.33, 0.25) to Γ. The least direct gap is 2.68 eV, at a point near k = (0.33, 0.33, 0.25). On this structure r²SCAN's gap is 1.62 eV, and its least direct gap is 1.75 eV. Here k is in the reciprocal axes of the conventional cell."], "on_the_method": {"caveats": ["Its layers, chains or molecules are all but unbound in this functional, so its volume probably depends on where the relaxation stopped."]}}, "run_times": {"this_calculation": ["r²SCAN single point, 3 runs (9 atoms): from 4 s (16 k-points) to 8 s (50 k-points, spin-polarised) on 4 vCPUs, summing to 19 s.", "r²SCAN relaxation (9 atoms, 50 k-points, 8 steps): 22 s on 4 vCPUs (Intel Xeon).", "r²SCAN relaxation (9 atoms, 196 k-points, 2 steps): 10 s on 16 vCPUs (Intel Xeon).", "B3LYP relaxation, 2 runs (9 atoms): 42 s (16 k-points, 2 steps) and 69 s (25 k-points, 20 steps) on 16 vCPUs.", "r²SCAN single point with band energies, 2 runs (9 atoms, 32 k-points): 7 s (bands at 32 k-points) and 10 s (bands at 51 k-points) on 4 vCPUs (AMD EPYC).", "B3LYP single point with band energies (9 atoms, 32 k-points, bands at 3 k-points): 19 s on 16 vCPUs (AMD EPYC).", "Together these used 41 vCPU-minutes."]}}